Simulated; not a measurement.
{"formula": "K3Y2USe6", "space_group": "C2/m", "property": "electric field gradients and quadrupole couplings", "method": {"name": "r²SCAN+rVV10", "program": "dft", "known_error": "In our tests on 74 crystals, none a known magnet or with a U, 83 quadrupole couplings lay typically 10% from the measured ones, but small ones can be far off, and in four salts with nearly degenerate d orbitals Fe's Mössbauer splittings were mostly 1.6 to 3 times too large."}, "notes": ["The gradients are for atoms at rest. Vzz is the tensor's principal value of largest size. A coupling is the size of eQVzz/h, for the isotope's tabulated quadrupole moment Q (Stone, IAEA, INDC(NDS)-0833, 2021). A site's number counts its element's sites in the structure's order.", "Spin–orbit coupling is left out, which can move the gradients at and beside U. In our tests it moved some heavy elements' by next to nothing, and Bi's in Bi₂Se₃ by over half.", "The gradients are those of the magnetic state, whose order, uneven filling of the orbitals or slight distortion can give a site a gradient or an asymmetry that the structure's symmetry forbids. Where it makes a site's atoms differ, the largest is given. An NQR line leaves out the hyperfine field of that order, which would split it.", "The remaining notes are on the crystal's structure and ground state.", "A partly filled 5f shell has several states in r²SCAN, and a calculation can end in one that is up to 0.1 eV per atom above the lowest, with another gap and another ranking of the magnetic orders.", "The ground state's moments on uranium are the spins alone, without the orbital moments that spin–orbit coupling brings. The real moments on uranium, and their order, may be quite different, or they may vanish.", "r²SCAN puts the filled 5f levels of uranium too high and the empty ones too low, so the real gap may be much wider than r²SCAN's.", "The ground state's two gaps alone don't show whether spin–orbit coupling has inverted the bands.", "With spin–orbit coupling a gap in r²SCAN+rVV10 is usually too narrow, unless the bands are inverted, so it needn't be nearer the real one than the gap without.", "r²SCAN+rVV10 can choose the wrong magnetic order, or give one to a crystal that really has none."], "caution": "The crystal's structure or ground state is in some doubt; see the notes after the results.", "structure": {"cell": {"a": 7.319, "b": 12.677, "c": 7.945, "beta": 107.89}, "sites": [["K", "2a", 0, 0, 0], ["K", "4g", 0, 0.3346, 0], ["Y", "4h", 0, 0.1668, 0.5], ["U", "2d", 0, 0.5, 0.5], ["Se", "4i", 0.2294, 0, 0.7097], ["Se", "8j", 0.2403, 0.3298, 0.71]], "relaxed_in": "r²SCAN+rVV10", "starting_structure": "a calculated one from the Alexandria database"}, "values": {"sites": {"K1": {"Vzz_1e21_V_per_m2": -1.38, "asymmetry": 0.04, "Vzz_axis": "at 37° to its shortest bond (to Se)", "isotope": "39K", "quadrupole_coupling_size_MHz": 2.01, "highest_NQR_line_MHz": 1.0}, "K2": {"Vzz_1e21_V_per_m2": -1.33, "asymmetry": 0.06, "Vzz_axis": "at 45° to its shortest bond (to Se)", "isotope": "39K", "quadrupole_coupling_size_MHz": 1.93, "highest_NQR_line_MHz": 0.967}, "Y": {"Vzz_1e21_V_per_m2": 0.95, "asymmetry": 0.0}, "U": {"Vzz_1e21_V_per_m2": null}, "Se1": {"Vzz_1e21_V_per_m2": -2.34, "asymmetry": 0.19}, "Se2": {"Vzz_1e21_V_per_m2": -2.32, "asymmetry": 0.21}}}, "ground_state": {"method": "r²SCAN+rVV10", "program": "dft", "energy_above_hull_meV_per_atom": 4, "magnetic_order": "ferromagnetic", "kind_of_order_is_decided_in_this_method": false}, "notes_on_the_results": {"notes": ["In 10²¹ V/m², Vzz comes out as +5.82 (asymmetry 0.01) at U. That isn't given as a value, since the f shell may be partly filled, and this calculation can't be relied on for which of its orbitals are filled.", "The remaining notes are on the crystal's structure and ground state.", "The magnetic order is undecided, since the lowest states are too close to rank with confidence.", "The gap depends on the order: in r²SCAN+rVV10 and on the same k-points, another state, with opposed spins and no net moment, has a gap that is 0.10 eV wider."]}, "run_times": {"this_property": ["r²SCAN+rVV10 single point with electric field gradients (12 atoms, 192 k-points, spin-polarised): 70 s on 16 vCPUs (Intel Xeon)."]}}